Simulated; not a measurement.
{"film": "amorphous In–Ga–Zn oxide (In:Ga:Zn = 5:1:3)", "defect": "one H in an oxygen vacancy", "method": "Plane-wave PAW DFT in our DFT code, at the one k-point (¼, ¼, ¼) and at the film's own fixed lattice. r²SCAN found the structures, with the middle of a smooth cutoff at 330 eV in the searches and then at 540 eV. HSE06, DD-PBE0 and HISS are single points at those structures, at 510 eV. DD-PBE0 has 1/ε∞ = 0.255 of exact exchange, by the film's calculated ε∞, and HISS is a double range-separated hybrid. An even number of electrons was relaxed without spin, and then tested for a lower magnetic state in r²SCAN, but in the hybrids only at saddles with a narrow gap. \"HSE06, relaxed\" is no single point, but has each structure converged again in HSE06. At each charge DFT relaxed starting structures about the site, and for a full shell that stayed there a learned potential proposed more. The lowest form at the site was taken, which needn't be the lowest in the cell. Where hops were searched, it then settled, step by step, into any lower minimum that it reaches with its electrons kept, either over less than 0.2 eV or, if that minimum is no hop away, by a way no higher than its lowest hop. Values are for the settled form unless they say otherwise. Only forms with the H on metal were searched, and a hydroxyl beside trapped electrons may lie lower. Further electrons count as the defect's if a metal within 4.2 Å of the H has a good share of them, so their trap may be a new bond beside it. Some starts at −1 moved metals or an O by 1 to 3 Å to make room for one, and how fast such a form arises is unknown. The learned potential followed up only the first round of those starts, and only where that gave a new or lower form. A formation energy has the Fermi level at the conduction edge, counts O from ½O₂ and H from ½H₂ at rest, and has Kumagai and Oba's correction for a charge's images. A level (q/q′) is the Fermi level at which those charges tie. Levels are counted from the same method's conduction edge in the perfect cell, with its atoms at rest, so a negative one is in the gap and a positive one in the band. A hop moves an O or H by over 1.5 Å to another site, or changes what an H is bonded to. It keeps any trapped electrons at every minimum and saddle on its way, and in r²SCAN has a barrier back of at least 0.15 eV. Its barrier is r²SCAN's highest saddle over the start, with no zero-point energy or correction for images. Where it has several, those within 0.1 eV of that one were tested too, and some lower ones, as where its prefactor is large. Its rate adds the waiting time over any of them that lengthens the wait by a quarter or more in some method. An untested one may still be the slowest. A rate is along that one way, and counts no time in any minimum but the start. A hop's end may fall further. A single hop may be undone, so these aren't the activation energies of diffusion. Rates are from harmonic transition-state theory with quantum modes and no thermal expansion, times Skodje and Truhlar's tunnelling factor for a parabolic barrier. A prefactor is one saddle's rate divided by exp(−barrier/kT), so it includes the zero-point energy, which the barrier leaves out. Every method's rate has r²SCAN's prefactor, in which any other mode within 15 cm⁻¹ of zero counts as 15. A site that has no such form, as one that traps nothing, has no value. A hop is a site's lowest of its sort in r²SCAN, even where the defect would sooner ionise. A site has no value where none of that sort was converged, and may have none where its search suggests a lower one, so those that have one needn't be typical. Nor has it one in a method in which the hop is shallow, with a filled level at its start or a counted saddle over the conduction edge or within 0.3 eV of it. Two sites of a cell that give the same values, as where they lead to one form, count once. Each quantity is over the sites that have it in all the methods shown, and a method that lacks over a fifth of its sites isn't shown. Sites are grouped by the metals about the vacant site, the hydroxyl's O or the hydride, and for a level about the O that was taken out.", "film's_making": "The film is modelled by 6 cubic, periodic and stoichiometric cells of 168 atoms, with no surface and no hydrogen of their own. A learned potential cooled each from a melt, at 10 K/ps from 1,900 to 700 K, at no pressure. 2 more of this film's cells were dropped for beginning to crystallise. r²SCAN relaxed the cells to zero pressure, though a cube keeps a shear stress of about 1 GPa, and aged them: it put a vacancy (neutral, and +2) or a proton at each O, or a hydride beside each metal atom, relaxed, undid that and relaxed again, and kept any form that was over 0.04 eV lower with no O–O or metal–metal bond. A wider search can still find lower ones. A sputtered or ALD film isn't made so, and its structure may differ.", "known_errors": {"levels": "At 34 sites r²SCAN's search was repeated with twice the effort and another seed. Of their 60 forms, 49 kept their energy within 0.05 eV. Seven came out lower, by up to 0.4 eV (about 30% of r²SCAN's gap), and four higher, by up to 0.75. Forms in five compositions were relaxed again in cells eight times as large, in r²SCAN at the lower cutoff and with no new search. Some bare vacancies then gave their electrons to the band, and fell by 0.4 to 1.5 eV (30% of r²SCAN's gap or more), so the small cell can hold forms that a film wouldn't. They were all three neutral ones whose filled level lay within 0.3 eV of the conduction edge, three of 13 from there to 0.7, and seven of nine at +1 within 0.6, but none of 13 deeper forms. With electrons kept at the defect, 39 levels moved by 0.05 eV (root mean square; 4% of that gap), and 81 formation energies by 0.06, but 20 others, in which more than five atoms move over 0.5 Å, by 0.18 (15%). At the same structures, 16 r²SCAN levels differed in VASP by 0.04 eV, and 40 formation energies by 0.07 (root mean squares; 3 and 5% of the gap). From each method's conduction edge, 29 levels lay on average 0.57 eV higher in r²SCAN than in the RPA with G₀W₀'s edge, and 0.40 higher in HSE06 (19 and 14% of G₀W₀'s gap). DD-PBE0's and HISS's differed from the RPA's by 2 and 5% of it (root mean squares), though their gaps are 17% wider. Those tests were made before starts that rearrange the film were added at −1. With about twice the starts, that form's energy then stayed within 0.05 eV at 11 of 16 sites, fell at two, by up to 0.7 eV (about half of r²SCAN's gap), and rose at three, by up to 0.5. In cells eight times as large, 20 forms with two electrons trapped beside one H were relaxed again too. Five of the nine whose filled level lay over r²SCAN's conduction edge or within 0.3 eV of it gave them to the band, but none of 11 deeper ones. With their electrons kept, their levels moved by 0.05 eV (root mean square; 3% of r²SCAN's gap). ", "hops": "At 34 sites r²SCAN's search was repeated with twice the effort and another seed. Of their 50 lowest barriers, 37 stayed within 0.05 eV. The rest moved by a median of 24%, and three several-fold, mostly as the defect began in another form. At the full cutoff and with opposite finite differences, 12 hops' r²SCAN prefactors moved by 0.08 of a decade (root mean square; 20%), but the harmonic approximation itself wasn't tested. Converged again in cells eight times as large, in r²SCAN at the lower cutoff, 61 barriers moved by 0.10 eV (root mean square; 12% of their mean), and most where the defect rearranges the film widely. Nine more had saddles whose filled level lay over r²SCAN's conduction edge or within 0.3 eV of it, and at least four of those ionised. Even with their electrons kept at the defect, the nine fell by 25% on average (17% in HSE06 at those structures), and two by over 75%. At the same structures, 31 r²SCAN barriers differed in VASP by 0.05 eV (root mean square; 6%). Against the RPA at the same structures, 36 barriers of defects with H were on average 12% lower in r²SCAN, and 7 to 8% in HSE06 and DD-PBE0, while HISS's scattered by 12%. For 24 of bare vacancies, the root mean square difference was 5% in HSE06 and DD-PBE0, 10% in r²SCAN and 14% in HISS."}, "lab_check": {"levels": "We found no measured thermodynamic level or formation energy of this defect in an amorphous film, so those and their trends with composition are unchecked. In crystalline ZnO, r²SCAN makes H on an O site a shallow donor, as is observed. Five of hydrogen's harmonic wavenumbers in crystalline ZnO and In₂O₃ were 5.3% from measured ones in r²SCAN (root mean square, with the stretches' anharmonicity taken out), which just misses our bar of 5%. This defect's two were 8% low and 5% high. HSE06's gap of amorphous InGaZnO₄ is 21% under measured ones, and DD-PBE0's and HISS's are 8 to 9% over.", "hops": "We found no measured barrier or rate that is known to be this defect's, so these values are unchecked. Models of films' anneals and transistors' drift that were built on like calculations have missed their tests against measurements."}, "density_g/cm³": 6.31, "sites": "18 in 6 cells, each chosen at random, apart from its cell's others", "mean_gap_eV": {"r²SCAN": 1.08, "HSE06": 2.14, "DD-PBE0": 2.88, "HISS": 3.05, "HSE06, relaxed": 2.19}, "sites_that_trap_no_further_electrons_in_r²SCAN,_which_alone_searched_them": 0, "other_sites_by_their_stable_charge_at_the_conduction_edge,_before_any_hop": {"r²SCAN": {"+1": 18}, "HSE06": {"+1": 18}, "DD-PBE0": {"+1": 18}, "HISS": {"+1": 18}, "HSE06, relaxed": {"+1": 16}}, "sites_whose_lowest_way_out_found_in_r²SCAN_is_to_ionise,_by_charge": {"+1": 6}, "the level (+1/−1) from the conduction edge, in eV": {"sites": 16, "mean": {"r²SCAN": 1.07, "HSE06": 0.9, "DD-PBE0": 0.58, "HISS": 0.61, "HSE06, relaxed": 0.85}, "standard_deviation": {"r²SCAN": 0.19, "HSE06": 0.19, "DD-PBE0": 0.19, "HISS": 0.22, "HSE06, relaxed": 0.19}, "least": {"r²SCAN": 0.64, "HSE06": 0.46, "DD-PBE0": 0.14, "HISS": 0.14, "HSE06, relaxed": 0.41}, "most": {"r²SCAN": 1.34, "HSE06": 1.16, "DD-PBE0": 0.85, "HISS": 0.9, "HSE06, relaxed": 1.11}, "HSE06's_mean_by_the_metals": {"In2Zn2": "0.85 at 4 sites", "In3Zn": "0.94 at 4 sites"}, "note": "At 11 of those 16 sites it rests on a form that is shallow in r²SCAN, with a filled level over the conduction edge or within 0.3 eV of it, and half or more of such forms ionised in a larger cell."}, "the level (+1/−1) from the conduction edge once each charge has made the most downhill of its lowest few hops, if any, in eV": {"sites": 17, "mean": {"r²SCAN": 1.23, "HSE06": 1.08, "DD-PBE0": 0.76, "HISS": 0.75}, "standard_deviation": {"r²SCAN": 0.26, "HSE06": 0.26, "DD-PBE0": 0.26, "HISS": 0.29, "HSE06, relaxed": 0.26}, "least": {"r²SCAN": 0.78, "HSE06": 0.62, "DD-PBE0": 0.3, "HISS": 0.2, "HSE06, relaxed": 0.58}, "most": {"r²SCAN": 1.81, "HSE06": 1.66, "DD-PBE0": 1.33, "HISS": 1.27, "HSE06, relaxed": 1.62}, "HSE06's_mean_by_the_metals": {"In2Zn2": "1.03 at 3 sites", "In3Zn": "1.17 at 5 sites"}, "note": "At 13 of those 17 sites it rests on a form that is shallow in r²SCAN, with a filled level over the conduction edge or within 0.3 eV of it, and half or more of such forms ionised in a larger cell."}, "the formation energy at charge +1, in eV": {"sites": 16, "mean": {"r²SCAN": 2.85, "HSE06": 2.86, "DD-PBE0": 3.19, "HISS": 3.5, "HSE06, relaxed": 2.9}, "standard_deviation": {"r²SCAN": 0.37, "HSE06": 0.37, "DD-PBE0": 0.37, "HISS": 0.39, "HSE06, relaxed": 0.38}, "least": {"r²SCAN": 2.24, "HSE06": 2.2, "DD-PBE0": 2.52, "HISS": 2.69, "HSE06, relaxed": 2.24}, "most": {"r²SCAN": 3.55, "HSE06": 3.59, "DD-PBE0": 3.92, "HISS": 4.23, "HSE06, relaxed": 3.63}, "HSE06's_mean_by_the_metals": {"In2Zn2": "2.76 at 4 sites", "In3Zn": "2.72 at 5 sites"}}, "the formation energy at charge −1, in eV": {"sites": 18, "mean": {"r²SCAN": 4.97, "HSE06": 4.63, "DD-PBE0": 4.33, "HISS": 4.69, "HSE06, relaxed": 4.59}, "standard_deviation": {"r²SCAN": 0.29, "HSE06": 0.29, "DD-PBE0": 0.29, "HISS": 0.34, "HSE06, relaxed": 0.29}, "least": {"HSE06": 4.17, "DD-PBE0": 3.87, "HISS": 4.12, "HSE06, relaxed": 4.13}, "most": {"r²SCAN": 5.65, "HSE06": 5.31, "DD-PBE0": 5.01, "HISS": 5.49, "HSE06, relaxed": 5.28}, "HSE06's_mean_by_the_metals": {"In2Zn2": "4.47 at 4 sites", "In3Zn": "4.54 at 5 sites"}, "note": "At 13 of those 18 sites it rests on a form that is shallow in r²SCAN, with a filled level over the conduction edge or within 0.3 eV of it, and half or more of such forms ionised in a larger cell."}, "the trapped electrons' Kohn–Sham level, where it's the highest filled one, at charge −1, from the conduction edge, in eV": {"sites": 17, "mean": {"r²SCAN": -0.12, "HSE06": -0.67, "DD-PBE0": -1.36, "HISS": -1.18, "HSE06, relaxed": -0.77}, "standard_deviation": {"r²SCAN": 0.21, "HSE06": 0.26, "DD-PBE0": 0.26, "HISS": 0.3, "HSE06, relaxed": 0.21}, "least": {"r²SCAN": -0.45, "HSE06": -1.07, "DD-PBE0": -1.76, "HISS": -1.65, "HSE06, relaxed": -1.12}, "most": {"r²SCAN": 0.17, "HSE06": -0.32, "DD-PBE0": -0.99, "HISS": -0.72, "HSE06, relaxed": -0.47}, "HSE06's_mean_by_the_metals": {"In2Zn2": "-0.62 at 4 sites", "In3Zn": "-0.76 at 5 sites"}, "note": "It leaves out any site whose level is buried in the valence band in one of these methods, and so may be too shallow. At 13 of those 17 sites it rests on a form that is shallow in r²SCAN, with a filled level over the conduction edge or within 0.3 eV of it, and half or more of such forms ionised in a larger cell."}, "the energy of filling the same site's vacancy from H₂, from charge 0 to +1, for each H and with electrons at the conduction edge, in eV": {"sites": 13, "mean": {"r²SCAN": -0.79, "HSE06": -0.58, "DD-PBE0": -0.28, "HISS": -0.45, "HSE06, relaxed": -0.54}, "standard_deviation": {"r²SCAN": 0.29, "HSE06": 0.33, "DD-PBE0": 0.33, "HISS": 0.38, "HSE06, relaxed": 0.32}, "least": {"r²SCAN": -1.6, "HSE06": -1.43, "DD-PBE0": -1.13, "HISS": -1.36, "HSE06, relaxed": -1.38}, "most": {"r²SCAN": -0.44, "HSE06": -0.2, "DD-PBE0": 0.1, "HISS": 0.07, "HSE06, relaxed": -0.15}}, "the energy of filling the same site's vacancy from H₂, from charge +2 to +1, for each H and with electrons at the conduction edge, in eV": {"sites": 12, "mean": {"r²SCAN": 0.02, "HSE06": -0.13, "DD-PBE0": -0.46, "HISS": -0.59, "HSE06, relaxed": -0.16}, "standard_deviation": {"r²SCAN": 0.33, "HSE06": 0.28, "DD-PBE0": 0.28, "HISS": 0.27, "HSE06, relaxed": 0.28}, "least": {"r²SCAN": -0.41, "HSE06": -0.48, "DD-PBE0": -0.81, "HISS": -0.92, "HSE06, relaxed": -0.52}, "most": {"r²SCAN": 0.64, "HSE06": 0.44, "DD-PBE0": 0.11, "HISS": -0.01, "HSE06, relaxed": 0.41}, "HSE06's_mean_by_the_metals": {"In2Zn2": "-0.16 at 3 sites", "In3Zn": "-0.22 at 3 sites"}}, "the barrier of the lowest hop found at charge +1 (H moves among the metals), in eV": {"sites": 14, "mean": {"r²SCAN": 1.77, "HSE06": 1.79, "DD-PBE0": 1.8, "HISS": 1.88, "HSE06, relaxed": 1.79}, "standard_deviation": {"r²SCAN": 0.77, "HSE06": 0.82, "DD-PBE0": 0.82, "HSE06, relaxed": 0.81}, "least": {"r²SCAN": 0.29, "HSE06": 0.28, "DD-PBE0": 0.27, "HISS": 0.27, "HSE06, relaxed": 0.29}, "most": {"r²SCAN": 2.97, "HSE06": 2.99, "DD-PBE0": 3.01, "HISS": 3.25, "HSE06, relaxed": 2.98}, "HSE06's_mean_by_the_metals": {"In2Zn2": "1.38 at 4 sites", "In3Zn": "1.83 at 4 sites"}, "note": "In r²SCAN the defect would probably ionise first at 5 of them."}, "log10 of the rate per second of the lowest hop found at charge +1 (H moves among the metals), at 100 °C": {"sites": 14, "mean": {"r²SCAN": -10.6, "HSE06": -10.9, "DD-PBE0": -11.0, "HISS": -12.1, "HSE06, relaxed": -11.0}, "standard_deviation": {"r²SCAN": 10.0, "HSE06": 10.6, "DD-PBE0": 10.7, "HISS": 12.3, "HSE06, relaxed": 10.5}}, "log10 of the rate per second of the lowest hop found at charge +1 (H moves among the metals), at 250 °C": {"sites": 14, "mean": {"r²SCAN": -3.8, "HSE06": -3.9, "DD-PBE0": -4.0, "HISS": -4.8, "HSE06, relaxed": -4.0}, "standard_deviation": {"r²SCAN": 7.0, "HSE06": 7.5, "DD-PBE0": 7.5, "HISS": 8.7, "HSE06, relaxed": 7.4}}, "log10 of the rate per second of the lowest hop found at charge +1 (H moves among the metals), at 400 °C": {"sites": 14, "mean": {"r²SCAN": 0.1, "HSE06": -0.1, "DD-PBE0": -0.1, "HISS": -0.8, "HSE06, relaxed": -0.1}, "standard_deviation": {"r²SCAN": 5.4, "HSE06": 5.8, "DD-PBE0": 5.8, "HISS": 6.7, "HSE06, relaxed": 5.7}}, "the barrier of the lowest hop found at charge +1 (from H on metal to a hydroxyl), in eV": {"sites": 15, "mean": {"r²SCAN": 1.25, "HSE06": 1.31, "DD-PBE0": 1.33, "HISS": 1.56, "HSE06, relaxed": 1.32}, "standard_deviation": {"r²SCAN": 0.24, "HSE06": 0.28, "DD-PBE0": 0.29, "HISS": 0.34, "HSE06, relaxed": 0.28}, "most": {"r²SCAN": 1.82, "HSE06": 1.93, "DD-PBE0": 1.95, "HISS": 2.25, "HSE06, relaxed": 1.93}, "HSE06's_mean_by_the_metals": {"In2Zn2": "1.48 at 4 sites", "In3Zn": "1.17 at 5 sites"}, "note": "In r²SCAN the defect would probably ionise first at 4 of them."}, "log10 of the rate per second of the lowest hop found at charge +1 (from H on metal to a hydroxyl), at 100 °C": {"sites": 15, "mean": {"r²SCAN": -2.3, "HSE06": -3.1, "DD-PBE0": -3.4, "HISS": -6.5, "HSE06, relaxed": -3.2}, "standard_deviation": {"r²SCAN": 3.3, "HSE06": 3.7, "DD-PBE0": 3.8, "HISS": 4.4, "HSE06, relaxed": 3.7}}, "log10 of the rate per second of the lowest hop found at charge +1 (from H on metal to a hydroxyl), at 250 °C": {"sites": 15, "mean": {"r²SCAN": 2.1, "HSE06": 1.5, "DD-PBE0": 1.3, "HISS": -0.9, "HSE06, relaxed": 1.4}, "standard_deviation": {"r²SCAN": 2.4, "HSE06": 2.7, "DD-PBE0": 2.7, "HISS": 3.1, "HSE06, relaxed": 2.7}}, "log10 of the rate per second of the lowest hop found at charge +1 (from H on metal to a hydroxyl), at 400 °C": {"sites": 15, "mean": {"r²SCAN": 4.6, "HSE06": 4.1, "DD-PBE0": 4.0, "HISS": 2.3, "HSE06, relaxed": 4.1}, "standard_deviation": {"r²SCAN": 1.9, "HSE06": 2.1, "DD-PBE0": 2.1, "HISS": 2.4, "HSE06, relaxed": 2.1}}}